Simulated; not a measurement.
{"formula": "C14H12INTe", "space_group": "P-1", "property": "Bader charges", "method": {"name": "r²SCAN+rVV10, with Bader's analysis of the density", "program": "our DFT code", "known_error": "In our tests on over 100 crystals, our DFT code's and VASP's mean charges of an element differed by 0.01 e in the median, and by about 0.3 e at most, in perchlorates, where our DFT code's match a calculation with all the electrons."}, "notes": ["Sites are numbered by element in the order of the structure's list, and are given only where an element's atoms differ by 0.05 e or more.", "A Bader charge is not an oxidation state: in a salt it's usually smaller, and in an alloy it also counts how the atoms share the space.", "Our own script averages the atoms' charges, and gives any maximum of the density on a bond between two like atoms of a non-metal or metalloid to those atoms.", "The values leave out spin–orbit coupling.", "The remaining notes are on the crystal's structure and ground state.", "In a crystal of molecules, the gap in r²SCAN+rVV10 was typically 35 to 45% narrower than by G₀W₀ in our tests."], "values": {"mean_charges_e": {"C": 0.02, "H": 0.06, "N": -1.37, "Te": 0.81, "I": -0.49}, "charges_of_unlike_sites_e": {"C1": -0.03, "C2": -0.02, "C3": 0.61, "C4": 0.02, "C5": -0.03, "C6": -0.04, "C7": 0.36, "C8": -0.03, "C9": 0.0, "C10": -0.04, "C11": -0.03, "C12": -0.04, "C13": -0.39, "C14": -0.01, "H1": 0.07, "H2": 0.07, "H3": 0.1, "H4": 0.04, "H5": 0.04, "H6": 0.07, "H7": 0.07, "H8": 0.05, "H9": 0.07, "H10": 0.02, "H11": 0.03, "H12": 0.08}, "mean_basin_volumes_Å3": {"C": 11.0, "H": 6.6, "N": 12.6, "Te": 33.9, "I": 52.3}}, "structure": {"cell": {"a": 7.798, "b": 9.928, "c": 9.846, "alpha": 73.11, "beta": 76.92, "gamma": 68.65}, "sites": [["C", "2i", 0.0776, 0.2342, 0.4091], ["C", "2i", 0.1159, 0.2851, 0.2632], ["C", "2i", 0.1445, 0.03, 0.6258], ["C", "2i", 0.1736, 0.0878, 0.4752], ["C", "2i", 0.2185, 0.8975, 0.9263], ["C", "2i", 0.2262, 0.8202, 0.0682], ["C", "2i", 0.2388, 0.8212, 0.8219], ["C", "2i", 0.2574, 0.5858, 0.2631], ["C", "2i", 0.2528, 0.6678, 0.1096], ["C", "2i", 0.2497, 0.1911, 0.1814], ["C", "2i", 0.2746, 0.5935, 0.003], ["C", "2i", 0.2689, 0.6685, 0.8608], ["C", "2i", 0.3096, 0.9933, 0.3918], ["C", "2i", 0.3462, 0.0463, 0.2447], ["H", "2i", 0.0249, 0.6936, 0.5261], ["H", "2i", 0.0423, 0.3981, 0.2123], ["H", "2i", 0.0478, 0.0981, 0.6971], ["H", "2i", 0.1175, 0.5862, 0.3157], ["H", "2i", 0.2158, 0.8796, 0.148], ["H", "2i", 0.2023, 0.0152, 0.8963], ["H", "2i", 0.2799, 0.231, 0.0665], ["H", "2i", 0.2997, 0.4746, 0.0312], ["H", "2i", 0.2847, 0.6086, 0.7801], ["H", "2i", 0.343, 0.4697, 0.2715], ["H", "2i", 0.312, 0.6354, 0.3221], ["H", "2i", 0.451, 0.9755, 0.1799], ["N", "2i", 0.2393, 0.8925, 0.6758], ["Te", "2i", 0.4402, 0.7821, 0.5114], ["I", "2i", 0.2898, 0.3134, 0.7357]], "relaxed_in": "r²SCAN+rVV10", "starting_structure": "a measured one from the Crystallography Open Database"}, "ground_state": {"method": "r²SCAN+rVV10", "program": "our DFT code", "energy_above_hull_meV_per_atom": 196, "magnetic_order": "none"}, "notes_on_the_results": {"notes": ["The remaining notes are on the crystal's structure and ground state.", "Its volume ends 5% smaller than in the measured structure from which it began. The calculation leaves out thermal and zero-point expansion."]}, "run_times": {"this_property": ["Our DFT code, r²SCAN+rVV10 single point with Bader charges (58 atoms, 60 k-points): 45 s on 16 vCPUs (Intel Xeon)."]}}